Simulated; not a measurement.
{"formula": "MgHfZr2", "space_group": "R3m", "property": "orbital make-up of the electronic states", "method": {"name": "r²SCAN, with Löwdin's projections of the states", "program": "our DFT code", "known_error": "In our tests on 61 crystals, our DFT code and VASP agreed within 0.05 eV on a centre and 1 point on a share nine times in ten, but another choice of orbitals often changes a share by 10 to 60% of itself, and typically moves a centre by 0.1 eV, or by 0.3 for an early metal's d and 0.7 for a metal's p."}, "notes": ["Our DFT code projects the states on free atoms' orbitals, made orthogonal by Löwdin's method, and our own script averages over energy, so counts and shares are approximate.", "A shell's centre is the mean energy of the middle 80% of its filled states, over all its element's atoms, and its marks are the means around their 10% and 90% points. Its count includes its share of the bonds, so a formally empty shell has one too.", "Energies are from the Fermi level, and states are counted down to −17 eV. A shell may have gaps between its marks, so its centre is a mean and needn't be a level. Weight in a distant band can pull a mark far out, and the centre too.", "Densities of states are of both spins, and are converged to about 5%, except beside narrow peaks and in dips. Those at the Fermi level are averaged over about 0.1 eV, so beside a steep edge they take in its tail.", "The rest of the states lies in shells that aren't named, such as most elements' outer s, or in no orbital, as between the atoms. Most metals' empty p shells aren't projected on, so their neighbours' counts and shares take in part of that weight.", "These states are calculated without spin–orbit coupling, which would split Hf 5d."], "values": {"filled_shells": {"Hf 5d": {"electrons_per_atom": 3.0, "centre_eV": -1.56, "lower_mark_eV": -3.0, "upper_mark_eV": -0.3}, "Zr 4d": {"electrons_per_atom": 3.2, "centre_eV": -1.37, "lower_mark_eV": -2.9, "upper_mark_eV": -0.3}}, "states_at_the_fermi_level_per_eV_per_atom": 1.12, "mean_states_per_eV_per_atom_in_ranges_from_the_fermi_level": {"−1.5 to 0 eV": 1.03, "−0.3 to 0 eV": 1.08, "0 to 0.3 eV": 1.05, "0 to 1.5 eV": 1.12}, "shares_at_the_fermi_level_percent": {"Zr 4d": 61, "Hf 5d": 19, "the rest": 19}, "states_at_the_fermi_level_per_eV_per_atom_of_its_element": {"Hf 5d": 0.86, "Zr 4d": 1.37}}, "structure": {"cell": {"a": 3.181, "c": 31.61}, "sites": [["Mg", "3a", 0, 0, 0], ["Hf", "3a", 0, 0, 0.1664], ["Zr", "3a", 0, 0, 0.5801], ["Zr", "3a", 0, 0, 0.7525]], "relaxed_in": "r²SCAN", "starting_structure": "a calculated one from the Alexandria database"}, "ground_state": {"method": "r²SCAN", "program": "our DFT code", "energy_above_hull_meV_per_atom": 96, "magnetic_order": "none"}, "notes_on_the_results": {"notes": ["Within 1.5 eV of the Fermi level the density of states, per eV and atom and averaged over about 0.1 eV, is highest (1.30) at +0.80 eV. Within 1.5 eV of the Fermi level it is lowest (0.84) at −1.00 eV."]}, "run_times": {"this_property": ["Our DFT code, r²SCAN single point with density of states (4 atoms, 13×13×13 k-mesh, 24×24×24 k-mesh for the density of states): 48 s on 16 vCPUs (Intel Xeon)."]}}